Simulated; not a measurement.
{"material": "amorphous Si₀.₈Y₀.₂O₁.₃₈N₀.₃₅ on GaN", "family": "amorphous insulators on GaN and silicon carbide", "design": {"channel": "GaN", "host": "Si", "guest": "Y", "share": 0.2, "nitrogen": 0.2}, "what": "one periodic stack of amorphous Si₀.₈Y₀.₂O₁.₃₈N₀.₃₅ and GaN(0001), with two interfaces", "formula": "Ga120Y9H18N137O69Si36", "method": "Quenched from the melt with the learned potential PET-MAD, and partly relaxed in r²SCAN with the channel's inner planes held. The barriers use this stack's line-up, HSE06 edges for the channel, and dielectric-dependent PBE0 edges for the vibrating glass. The channel is two mirrored halves, whose backs are capped with hydrogen and face each other across a gap.", "check_against_measurements": {"summary": "Barriers for holes were compared with 18 photoemission values from three groups, mostly of simple oxides on GaN. A change of insulator within one group's values was 0.63 eV off, against 1.03 eV for predicting no change, but among the metal oxides alone it was hardly better than predicting no change. Barriers for electrons failed the same check (1.6 eV off, no better than no change), and oxynitrides, the interface's own dipole and the other properties are unchecked.", "properties": {"barrier for holes": {"bar": "missed, with an error in a change of 0.63 eV, where 0.5 was allowed and predicting no change gives 1.03", "least_change_taken_as_resolved": "0.65 eV"}}, "failed": {"barrier for electrons": "an error in a change of 1.63 eV, against a bar of 0.50 and 1.60 for predicting no change"}}, "known_limit": "Against 12 measured cases on GaN and SiC, ten of this method's conduction edges were within about 0.8 eV, as often high as low. MgO's was about 3 eV too low, and that of an oxide of Al and Ti 1.5 eV too high. So a change in the barrier for electrons between insulators was no better than predicting none.", "caveats": ["By our own rule, a cell is partly crystallised if its cations' strongest Bragg peak is over half a perfect crystal's. Glassy ones have 0.15 to 0.4 of it, and some lie between.", "The hybrid's gaps of these glasses can miss those of real films by about 2 eV either way. Silica's is 9.9 eV against a measured 8.9 (Afanas'ev and Stesmans, 2000), and MgO's barriers on GaN are 2.3 eV for holes and 0.1 for electrons, against a measured 1.2 and 2.8 (Supardan and colleagues, 2019)."], "against_photoemission": "This very pair wasn't compared. In the check's SiO₂ on GaN, the barrier for holes is within 0.1 eV of the median of 2 series of measurements (whose values span 1.2 eV). Nitrogen moves the valence edge, and this design may miss by another amount.", "quench_ps": 13.8, "partly_crystallised": false, "strongest_bragg_peak_of_the_cations": 0.192, "barriers_ev": {"electrons": 3.635, "holes": -0.006}, "r2scan_gap_at_one_k_point_ev": 0.594, "largest_force_left_ev_angstrom": 0.058, "structure_from_learned_potential": {"lattice_angstrom": [[9.567, 5.524, 0.0], [-9.567, 5.524, 0.0], [0.0, 0.0, 47.137]], "sites_fractional": [["Ga", 0.002, 0.5034, 0.5998], ["Ga", 0.1711, 0.8279, 0.5972], ["Ga", 0.0076, 0.0063, 0.5976], ["Ga", 0.1745, 0.3369, 0.59], ["Ga", 0.3424, 0.67, 0.5941], ["Ga", 0.3343, 0.1576, 0.5942], ["Ga", 0.5146, 0.4936, 0.5952], ["Ga", 0.6708, 0.8348, 0.5921], ["Ga", 0.504, 0.0033, 0.5942], ["Ga", 0.6699, 0.3413, 0.5965], ["Ga", 0.8397, 0.6737, 0.5934], ["Ga", 0.8336, 0.1621, 0.5952], ["N", 0.1688, 0.6605, 0.5825], ["N", 0.3317, 0.9938, 0.581], ["N", 0.1725, 0.1683, 0.5819], ["N", 0.3448, 0.4997, 0.5821], ["N", 0.5046, 0.8385, 0.58], ["N", 0.4941, 0.3198, 0.5802], ["N", 0.6677, 0.666, 0.58], ["N", 0.8423, 0.001, 0.5814], ["N", 0.6732, 0.1742, 0.5816], ["N", 0.8405, 0.5034, 0.582], ["N", 0.0108, 0.8418, 0.5828], ["N", 0.0037, 0.3349, 0.5845], ["Ga", 0.1659, 0.6656, 0.5409], ["Ga", 0.3328, 0.9986, 0.54], ["Ga", 0.1674, 0.1653, 0.5396], ["Ga", 0.3365, 0.5013, 0.5398], ["Ga", 0.5004, 0.8345, 0.5393], ["Ga", 0.4994, 0.3313, 0.5396], ["Ga", 0.6665, 0.6662, 0.5393], ["Ga", 0.8352, 0.0003, 0.54], ["Ga", 0.667, 0.1682, 0.5404], ["Ga", 0.8342, 0.4997, 0.5407], ["Ga", 0.0023, 0.8352, 0.5408], ["Ga", 0.9988, 0.3344, 0.5406], ["N", 0.0, 0.5, 0.5266], ["N", 0.1667, 0.8333, 0.5266], ["N", 0.0, 0.0, 0.5266], ["N", 0.1667, 0.3333, 0.5266], ["N", 0.3333, 0.6667, 0.5266], ["N", 0.3333, 0.1667, 0.5266], ["N", 0.5, 0.5, 0.5266], ["N", 0.6667, 0.8333, 0.5266], ["N", 0.5, 0.0, 0.5266], ["N", 0.6667, 0.3333, 0.5266], ["N", 0.8333, 0.6667, 0.5266], ["N", 0.8333, 0.1667, 0.5266], ["Ga", 0.0, 0.5, 0.485], ["Ga", 0.1667, 0.8333, 0.485], ["Ga", 0.0, 0.0, 0.485], ["Ga", 0.1667, 0.3333, 0.485], ["Ga", 0.3333, 0.6667, 0.485], ["Ga", 0.3333, 0.1667, 0.485], ["Ga", 0.5, 0.5, 0.485], ["Ga", 0.6667, 0.8333, 0.485], ["Ga", 0.5, 0.0, 0.485], ["Ga", 0.6667, 0.3333, 0.485], ["Ga", 0.8333, 0.6667, 0.485], ["Ga", 0.8333, 0.1667, 0.485], ["N", 0.1667, 0.6667, 0.4715], ["N", 0.3333, 1.0, 0.4715], ["N", 0.1667, 0.1667, 0.4715], ["N", 0.3333, 0.5, 0.4715], ["N", 0.5, 0.8333, 0.4715], ["N", 0.5, 0.3333, 0.4715], ["N", 0.6667, 0.6667, 0.4715], ["N", 0.8333, 1.0, 0.4715], ["N", 0.6667, 0.1667, 0.4715], ["N", 0.8333, 0.5, 0.4715], ["N", 0.0, 0.8333, 0.4715], ["N", 1.0, 0.3333, 0.4715], ["Ga", 0.1667, 0.6667, 0.4299], ["Ga", 0.3333, 1.0, 0.4299], ["Ga", 0.1667, 0.1667, 0.4299], ["Ga", 0.3333, 0.5, 0.4299], ["Ga", 0.5, 0.8333, 0.4299], ["Ga", 0.5, 0.3333, 0.4299], ["Ga", 0.6667, 0.6667, 0.4299], ["Ga", 0.8333, 1.0, 0.4299], ["Ga", 0.6667, 0.1667, 0.4299], ["Ga", 0.8333, 0.5, 0.4299], ["Ga", 0.0, 0.8333, 0.4299], ["Ga", 1.0, 0.3333, 0.4299], ["N", 0.0, 0.5, 0.4164], ["N", 0.1667, 0.8333, 0.4164], ["N", 0.0, 0.0, 0.4164], ["N", 0.1667, 0.3333, 0.4164], ["N", 0.3333, 0.6667, 0.4164], ["N", 0.3333, 0.1667, 0.4164], ["N", 0.5, 0.5, 0.4164], ["N", 0.6667, 0.8333, 0.4164], ["N", 0.5, 0.0, 0.4164], ["N", 0.6667, 0.3333, 0.4164], ["N", 0.8333, 0.6667, 0.4164], ["N", 0.8333, 0.1667, 0.4164], ["Ga", 0.0, 0.5, 0.3748], ["Ga", 0.1667, 0.8333, 0.3748], ["Ga", 0.0, 0.0, 0.3748], ["Ga", 0.1667, 0.3333, 0.3748], ["Ga", 0.3333, 0.6667, 0.3748], ["Ga", 0.3333, 0.1667, 0.3748], ["Ga", 0.5, 0.5, 0.3748], ["Ga", 0.6667, 0.8333, 0.3748], ["Ga", 0.5, 0.0, 0.3748], ["Ga", 0.6667, 0.3333, 0.3748], ["Ga", 0.8333, 0.6667, 0.3748], ["Ga", 0.8333, 0.1667, 0.3748], ["N", 0.1667, 0.6667, 0.3613], ["N", 0.3333, 1.0, 0.3613], ["N", 0.1667, 0.1667, 0.3613], ["N", 0.3333, 0.5, 0.3613], ["N", 0.5, 0.8333, 0.3613], ["N", 0.5, 0.3333, 0.3613], ["N", 0.6667, 0.6667, 0.3613], ["N", 0.8333, 1.0, 0.3613], ["N", 0.6667, 0.1667, 0.3613], ["N", 0.8333, 0.5, 0.3613], ["N", 0.0, 0.8333, 0.3613], ["N", 1.0, 0.3333, 0.3613], ["H", 0.3333, 1.0, 0.3396], ["H", 0.1667, 0.1667, 0.3396], ["H", 0.3333, 0.5, 0.3396], ["H", 0.5, 0.8333, 0.3396], ["H", 0.6667, 0.6667, 0.3396], ["H", 0.6667, 0.1667, 0.3396], ["H", 0.8333, 0.5, 0.3396], ["H", 0.0, 0.8333, 0.3396], ["H", 1.0, 0.3333, 0.3396], ["Ga", 0.0071, 0.5053, 0.0064], ["Ga", 0.1663, 0.854, 0.9966], ["Ga", 0.0051, 0.9956, 0.9964], ["Ga", 0.1716, 0.3358, 0.9981], ["Ga", 0.3355, 0.6706, 0.0013], ["Ga", 0.3346, 0.169, 0.0008], ["Ga", 0.5, 0.5029, 0.0033], ["Ga", 0.6707, 0.8356, 0.0015], ["Ga", 0.4856, 0.9895, 0.9977], ["Ga", 0.6664, 0.3265, 0.0059], ["Ga", 0.832, 0.6677, 0.0019], ["Ga", 0.8514, 0.1617, 0.9972], ["N", 0.1684, 0.6779, 0.0121], ["N", 0.3343, 0.0055, 0.0152], ["N", 0.1666, 0.1691, 0.013], ["N", 0.3322, 0.4994, 0.0149], ["N", 0.503, 0.8363, 0.0138], ["N", 0.5046, 0.3363, 0.0138], ["N", 0.6657, 0.6655, 0.0153], ["N", 0.8389, 0.9977, 0.0147], ["N", 0.6694, 0.1585, 0.0088], ["N", 0.8335, 0.4967, 0.0129], ["N", 0.9932, 0.8255, 0.0158], ["N", 0.0033, 0.3358, 0.0129], ["Ga", 0.169, 0.6715, 0.055], ["Ga", 0.3328, 0.0, 0.0553], ["Ga", 0.1652, 0.1658, 0.0542], ["Ga", 0.332, 0.4991, 0.0556], ["Ga", 0.5011, 0.8341, 0.055], ["Ga", 0.4983, 0.3329, 0.0561], ["Ga", 0.6671, 0.6676, 0.056], ["Ga", 0.8352, 0.999, 0.0551], ["Ga", 0.6668, 0.1622, 0.0544], ["Ga", 0.8337, 0.5016, 0.0564], ["Ga", 0.0002, 0.834, 0.0555], ["Ga", 0.0007, 0.3314, 0.0553], ["N", 0.0, 0.5, 0.0687], ["N", 0.1667, 0.8333, 0.0687], ["N", 0.0, 0.0, 0.0687], ["N", 0.1667, 0.3333, 0.0687], ["N", 0.3333, 0.6667, 0.0687], ["N", 0.3333, 0.1667, 0.0687], ["N", 0.5, 0.5, 0.0687], ["N", 0.6667, 0.8333, 0.0687], ["N", 0.5, 0.0, 0.0687], ["N", 0.6667, 0.3333, 0.0687], ["N", 0.8333, 0.6667, 0.0687], ["N", 0.8333, 0.1667, 0.0687], ["Ga", 0.0, 0.5, 0.1102], ["Ga", 0.1667, 0.8333, 0.1102], ["Ga", 0.0, 0.0, 0.1102], ["Ga", 0.1667, 0.3333, 0.1102], ["Ga", 0.3333, 0.6667, 0.1102], ["Ga", 0.3333, 0.1667, 0.1102], ["Ga", 0.5, 0.5, 0.1102], ["Ga", 0.6667, 0.8333, 0.1102], ["Ga", 0.5, 0.0, 0.1102], ["Ga", 0.6667, 0.3333, 0.1102], ["Ga", 0.8333, 0.6667, 0.1102], ["Ga", 0.8333, 0.1667, 0.1102], ["N", 0.1667, 0.6667, 0.1238], ["N", 0.3333, 1.0, 0.1238], ["N", 0.1667, 0.1667, 0.1238], ["N", 0.3333, 0.5, 0.1238], ["N", 0.5, 0.8333, 0.1238], ["N", 0.5, 0.3333, 0.1238], ["N", 0.6667, 0.6667, 0.1238], ["N", 0.8333, 1.0, 0.1238], ["N", 0.6667, 0.1667, 0.1238], ["N", 0.8333, 0.5, 0.1238], ["N", 0.0, 0.8333, 0.1238], ["N", 1.0, 0.3333, 0.1238], ["Ga", 0.1667, 0.6667, 0.1653], ["Ga", 0.3333, 1.0, 0.1653], ["Ga", 0.1667, 0.1667, 0.1653], ["Ga", 0.3333, 0.5, 0.1653], ["Ga", 0.5, 0.8333, 0.1653], ["Ga", 0.5, 0.3333, 0.1653], ["Ga", 0.6667, 0.6667, 0.1653], ["Ga", 0.8333, 1.0, 0.1653], ["Ga", 0.6667, 0.1667, 0.1653], ["Ga", 0.8333, 0.5, 0.1653], ["Ga", 0.0, 0.8333, 0.1653], ["Ga", 1.0, 0.3333, 0.1653], ["N", 0.0, 0.5, 0.1789], ["N", 0.1667, 0.8333, 0.1789], ["N", 0.0, 0.0, 0.1789], ["N", 0.1667, 0.3333, 0.1789], ["N", 0.3333, 0.6667, 0.1789], ["N", 0.3333, 0.1667, 0.1789], ["N", 0.5, 0.5, 0.1789], ["N", 0.6667, 0.8333, 0.1789], ["N", 0.5, 0.0, 0.1789], ["N", 0.6667, 0.3333, 0.1789], ["N", 0.8333, 0.6667, 0.1789], ["N", 0.8333, 0.1667, 0.1789], ["Ga", 0.0, 0.5, 0.2204], ["Ga", 0.1667, 0.8333, 0.2204], ["Ga", 0.0, 0.0, 0.2204], ["Ga", 0.1667, 0.3333, 0.2204], ["Ga", 0.3333, 0.6667, 0.2204], ["Ga", 0.3333, 0.1667, 0.2204], ["Ga", 0.5, 0.5, 0.2204], ["Ga", 0.6667, 0.8333, 0.2204], ["Ga", 0.5, 0.0, 0.2204], ["Ga", 0.6667, 0.3333, 0.2204], ["Ga", 0.8333, 0.6667, 0.2204], ["Ga", 0.8333, 0.1667, 0.2204], ["N", 0.1667, 0.6667, 0.234], ["N", 0.3333, 1.0, 0.234], ["N", 0.1667, 0.1667, 0.234], ["N", 0.3333, 0.5, 0.234], ["N", 0.5, 0.8333, 0.234], ["N", 0.5, 0.3333, 0.234], ["N", 0.6667, 0.6667, 0.234], ["N", 0.8333, 1.0, 0.234], ["N", 0.6667, 0.1667, 0.234], ["N", 0.8333, 0.5, 0.234], ["N", 0.0, 0.8333, 0.234], ["N", 1.0, 0.3333, 0.234], ["H", 0.3333, 1.0, 0.2556], ["H", 0.1667, 0.1667, 0.2556], ["H", 0.3333, 0.5, 0.2556], ["H", 0.5, 0.8333, 0.2556], ["H", 0.6667, 0.6667, 0.2556], ["H", 0.6667, 0.1667, 0.2556], ["H", 0.8333, 0.5, 0.2556], ["H", 0.0, 0.8333, 0.2556], ["H", 1.0, 0.3333, 0.2556], ["O", 0.3437, 0.5072, 0.6875], ["O", 0.8845, 0.5584, 0.7833], ["O", 0.7233, 0.0464, 0.8283], ["Si", 0.9513, 0.7652, 0.701], ["O", 0.0496, 0.8279, 0.8341], ["Si", 0.0674, 0.2191, 0.9382], ["O", 0.9379, 0.0304, 0.8079], ["O", 0.0749, 0.8866, 0.7753], ["Y", 0.1299, 0.029, 0.8135], ["O", 0.5318, 0.5386, 0.8376], ["Si", 0.144, 0.8734, 0.7456], ["O", 0.1516, 0.7108, 0.9387], ["N", 0.8372, 0.2853, 0.8037], ["O", 0.302, 0.959, 0.8046], ["O", 0.9723, 0.7009, 0.8856], ["O", 0.7039, 0.0603, 0.8882], ["O", 0.4971, 0.3855, 0.6885], ["Y", 0.5036, 0.2505, 0.8713], ["N", 0.5979, 0.2422, 0.7157], ["Si", 0.3424, 0.98, 0.6497], ["Y", 0.6899, 0.0781, 0.7779], ["Y", 0.1252, 0.7333, 0.7979], ["Si", 0.5799, 0.0253, 0.9111], ["Si", 0.7628, 0.2773, 0.7198], ["O", 0.2899, 0.1607, 0.7803], ["O", 0.5239, 0.4348, 0.889], ["N", 0.6395, 0.4717, 0.7471], ["O", 0.1175, 0.1455, 0.7398], ["Si", 0.4205, 0.4455, 0.6688], ["Si", 0.5348, 0.349, 0.7203], ["O", 0.1752, 0.1775, 0.6855], ["Y", 0.7965, 0.9583, 0.6703], ["O", 0.0293, 0.6902, 0.6844], ["O", 0.2945, 0.1025, 0.6382], ["N", 0.5537, 0.5868, 0.6516], ["Si", 0.5324, 0.5775, 0.8971], ["N", 0.0959, 0.9367, 0.9675], ["O", 0.848, 0.9841, 0.9142], ["O", 0.0957, 0.3484, 0.715], ["O", 0.0224, 0.5879, 0.8385], ["O", 0.797, 0.6428, 0.9622], ["Si", 0.0731, 0.1945, 0.7103], ["O", 0.6274, 0.4525, 0.6221], ["O", 0.341, 0.6442, 0.9641], ["O", 0.5248, 0.1323, 0.9063], ["N", 0.4306, 0.8532, 0.9122], ["O", 0.5338, 0.8814, 0.7585], ["Si", 0.1961, 0.1669, 0.6522], ["Si", 0.3941, 0.6978, 0.8952], ["O", 0.8314, 0.7116, 0.6308], ["O", 0.728, 0.2985, 0.6417], ["N", 0.9277, 0.123, 0.9628], ["O", 0.3353, 0.647, 0.7835], ["O", 0.0814, 0.4926, 0.7855], ["Si", 0.3893, 0.4081, 0.8238], ["O", 0.0823, 0.8975, 0.7167], ["O", 0.3674, 0.9085, 0.9665], ["O", 0.6711, 0.0829, 0.6794], ["Si", 0.3747, 0.066, 0.7782], ["O", 0.7641, 0.5162, 0.6697], ["O", 0.3539, 0.9788, 0.683], ["Si", 0.2255, 0.4807, 0.7905], ["Si", 0.7789, 0.2172, 0.8363], ["O", 0.4503, 0.4234, 0.7908], ["Si", 0.4329, 0.7149, 0.7544], ["N", 0.2482, 0.4368, 0.8236], ["O", 0.2461, 0.9595, 0.923], ["O", 0.0025, 0.243, 0.908], ["O", 0.794, 0.6161, 0.8433], ["Si", 0.5228, 0.7257, 0.6479], ["O", 0.221, 0.3684, 0.7682], ["N", 0.3336, 0.6868, 0.7259], ["O", 0.6602, 0.2458, 0.8477], ["Si", 0.8442, 0.4308, 0.6611], ["Y", 0.1052, 0.46, 0.8555], ["Si", 0.9588, 0.6834, 0.8519], ["Si", 0.8723, 0.1092, 0.8883], ["O", 0.9107, 0.0313, 0.863], ["N", 0.3853, 0.5569, 0.9151], ["O", 0.3072, 0.3346, 0.6442], ["O", 0.2527, 0.6368, 0.8775], ["O", 0.665, 0.0399, 0.9419], ["N", 0.5014, 0.0382, 0.6331], ["Y", 0.5057, 0.9899, 0.713], ["Si", 0.2216, 0.0611, 0.9455], ["O", 0.8822, 0.6579, 0.7279], ["O", 0.8493, 0.8008, 0.6846], ["O", 0.5088, 0.5384, 0.9629], ["N", 0.8641, 0.4069, 0.7455], ["O", 0.3167, 0.9869, 0.7471], ["Y", 0.9968, 0.7629, 0.9278], ["Si", 0.3039, 0.8496, 0.9348], ["O", 0.2175, 0.6398, 0.6771], ["O", 0.7254, 0.8104, 0.8337], ["O", 0.5315, 0.706, 0.8787], ["O", 0.7435, 0.135, 0.7341], ["Si", 0.7034, 0.5797, 0.6461], ["N", 0.2053, 0.8248, 0.6368], ["Si", 0.5723, 0.5405, 0.7704], ["O", 0.6593, 0.8405, 0.6308], ["Si", 0.3671, 0.6643, 0.6925], ["O", 0.3763, 0.6659, 0.6314], ["O", 0.6947, 0.6414, 0.7926], ["O", 0.3865, 0.3063, 0.7354], ["Si", 0.3414, 0.5157, 0.9487], ["O", 0.347, 0.2578, 0.8383], ["O", 0.9015, 0.2548, 0.8611], ["Si", 0.9079, 0.4169, 0.7818], ["Si", 0.2576, 0.252, 0.7562], ["O", 0.9187, 0.0836, 0.7019], ["O", 0.6753, 0.6579, 0.9173], ["O", 0.1449, 0.1317, 0.928], ["Si", 0.8135, 0.533, 0.7501], ["O", 0.3578, 0.1769, 0.9623], ["N", 0.5206, 0.793, 0.6801], ["O", 0.522, 0.6336, 0.7534], ["O", 0.1295, 0.7203, 0.7502], ["Si", 0.6643, 0.1277, 0.6476], ["Si", 0.1186, 0.679, 0.6572], ["Si", 0.6881, 0.6526, 0.8269], ["O", 0.8684, 0.3709, 0.6915], ["N", 0.1939, 0.3615, 0.9576], ["Si", 0.8261, 0.9775, 0.8329], ["O", 0.792, 0.114, 0.6328], ["Si", 0.7823, 0.9883, 0.9444], ["Si", 0.6703, 0.6711, 0.951], ["N", 0.7049, 0.8307, 0.9622], ["Y", 0.0927, 0.5384, 0.7193], ["O", 0.0458, 0.0806, 0.6356], ["O", 0.5389, 0.1437, 0.779], ["N", 0.9926, 0.5273, 0.6404]]}, "structure_after_r2scan": {"lattice_angstrom": [[9.567, 5.524, 0.0], [-9.567, 5.524, 0.0], [0.0, 0.0, 47.137]], "sites_fractional": [["Ga", 0.999, 0.5027, 0.5998], ["Ga", 0.1685, 0.8273, 0.5966], ["Ga", 0.0045, 0.005, 0.5971], ["Ga", 0.1736, 0.3355, 0.5915], ["Ga", 0.3391, 0.6691, 0.5935], ["Ga", 0.3318, 0.1573, 0.5943], ["Ga", 0.5122, 0.494, 0.596], ["Ga", 0.6681, 0.8338, 0.5926], ["Ga", 0.5008, 0.0031, 0.5942], ["Ga", 0.6679, 0.3411, 0.5965], ["Ga", 0.8367, 0.6725, 0.5934], ["Ga", 0.8302, 0.1603, 0.5961], ["N", 0.1658, 0.6597, 0.5821], ["N", 0.3293, 0.9937, 0.5807], ["N", 0.1705, 0.1677, 0.5815], ["N", 0.3422, 0.4989, 0.5821], ["N", 0.5027, 0.8385, 0.58], ["N", 0.4919, 0.32, 0.5803], ["N", 0.6653, 0.6658, 0.58], ["N", 0.839, 0.0003, 0.5815], ["N", 0.6712, 0.1737, 0.5817], ["N", 0.8386, 0.503, 0.5818], ["N", 0.0078, 0.8404, 0.5825], ["N", 0.0017, 0.3334, 0.5849], ["Ga", 0.1654, 0.6655, 0.5409], ["Ga", 0.3326, 0.9988, 0.54], ["Ga", 0.1674, 0.1657, 0.5399], ["Ga", 0.3361, 0.5007, 0.5402], ["Ga", 0.5004, 0.8347, 0.5395], ["Ga", 0.4991, 0.3314, 0.5399], ["Ga", 0.6661, 0.6662, 0.5396], ["Ga", 0.8347, 0.0003, 0.5403], ["Ga", 0.667, 0.1682, 0.5407], ["Ga", 0.834, 0.4998, 0.5408], ["Ga", 0.0018, 0.835, 0.5409], ["Ga", 0.9989, 0.3341, 0.5412], ["N", 0.0, 0.5, 0.5266], ["N", 0.1667, 0.8333, 0.5266], ["N", 0.0, 0.0, 0.5266], ["N", 0.1667, 0.3333, 0.5266], ["N", 0.3333, 0.6667, 0.5266], ["N", 0.3333, 0.1667, 0.5266], ["N", 0.5, 0.5, 0.5266], ["N", 0.6667, 0.8333, 0.5266], ["N", 0.5, 0.0, 0.5266], ["N", 0.6667, 0.3333, 0.5266], ["N", 0.8333, 0.6667, 0.5266], ["N", 0.8333, 0.1667, 0.5266], ["Ga", 0.0, 0.5, 0.485], ["Ga", 0.1667, 0.8333, 0.485], ["Ga", 0.0, 0.0, 0.485], ["Ga", 0.1667, 0.3333, 0.485], ["Ga", 0.3333, 0.6667, 0.485], ["Ga", 0.3333, 0.1667, 0.485], ["Ga", 0.5, 0.5, 0.485], ["Ga", 0.6667, 0.8333, 0.485], ["Ga", 0.5, 0.0, 0.485], ["Ga", 0.6667, 0.3333, 0.485], ["Ga", 0.8333, 0.6667, 0.485], ["Ga", 0.8333, 0.1667, 0.485], ["N", 0.1667, 0.6667, 0.4715], ["N", 0.3333, 1.0, 0.4715], ["N", 0.1667, 0.1667, 0.4715], ["N", 0.3333, 0.5, 0.4715], ["N", 0.5, 0.8333, 0.4715], ["N", 0.5, 0.3333, 0.4715], ["N", 0.6667, 0.6667, 0.4715], ["N", 0.8333, 1.0, 0.4715], ["N", 0.6667, 0.1667, 0.4715], ["N", 0.8333, 0.5, 0.4715], ["N", 0.0, 0.8333, 0.4715], ["N", 1.0, 0.3333, 0.4715], ["Ga", 0.1667, 0.6667, 0.4299], ["Ga", 0.3333, 1.0, 0.4299], ["Ga", 0.1667, 0.1667, 0.4299], ["Ga", 0.3333, 0.5, 0.4299], ["Ga", 0.5, 0.8333, 0.4299], ["Ga", 0.5, 0.3333, 0.4299], ["Ga", 0.6667, 0.6667, 0.4299], ["Ga", 0.8333, 1.0, 0.4299], ["Ga", 0.6667, 0.1667, 0.4299], ["Ga", 0.8333, 0.5, 0.4299], ["Ga", 0.0, 0.8333, 0.4299], ["Ga", 1.0, 0.3333, 0.4299], ["N", 0.0, 0.5, 0.4164], ["N", 0.1667, 0.8333, 0.4164], ["N", 0.0, 0.0, 0.4164], ["N", 0.1667, 0.3333, 0.4164], ["N", 0.3333, 0.6667, 0.4164], ["N", 0.3333, 0.1667, 0.4164], ["N", 0.5, 0.5, 0.4164], ["N", 0.6667, 0.8333, 0.4164], ["N", 0.5, 0.0, 0.4164], ["N", 0.6667, 0.3333, 0.4164], ["N", 0.8333, 0.6667, 0.4164], ["N", 0.8333, 0.1667, 0.4164], ["Ga", 0.0, 0.5, 0.3748], ["Ga", 0.1667, 0.8333, 0.3748], ["Ga", 0.0, 0.0, 0.3748], ["Ga", 0.1667, 0.3333, 0.3748], ["Ga", 0.3333, 0.6667, 0.3748], ["Ga", 0.3333, 0.1667, 0.3748], ["Ga", 0.5, 0.5, 0.3748], ["Ga", 0.6667, 0.8333, 0.3748], ["Ga", 0.5, 0.0, 0.3748], ["Ga", 0.6667, 0.3333, 0.3748], ["Ga", 0.8333, 0.6667, 0.3748], ["Ga", 0.8333, 0.1667, 0.3748], ["N", 0.1667, 0.6667, 0.3613], ["N", 0.3333, 1.0, 0.3613], ["N", 0.1667, 0.1667, 0.3613], ["N", 0.3333, 0.5, 0.3613], ["N", 0.5, 0.8333, 0.3613], ["N", 0.5, 0.3333, 0.3613], ["N", 0.6667, 0.6667, 0.3613], ["N", 0.8333, 1.0, 0.3613], ["N", 0.6667, 0.1667, 0.3613], ["N", 0.8333, 0.5, 0.3613], ["N", 0.0, 0.8333, 0.3613], ["N", 1.0, 0.3333, 0.3613], ["H", 0.3333, 1.0, 0.3396], ["H", 0.1667, 0.1667, 0.3396], ["H", 0.3333, 0.5, 0.3396], ["H", 0.5, 0.8333, 0.3396], ["H", 0.6667, 0.6667, 0.3396], ["H", 0.6667, 0.1667, 0.3396], ["H", 0.8333, 0.5, 0.3396], ["H", 0.0, 0.8333, 0.3396], ["H", 1.0, 0.3333, 0.3396], ["Ga", 0.0055, 0.5067, 0.0058], ["Ga", 0.1673, 0.8569, 0.9952], ["Ga", 0.0036, 0.994, 0.9974], ["Ga", 0.1681, 0.3363, 0.9977], ["Ga", 0.3321, 0.6706, 0.0011], ["Ga", 0.3321, 0.1711, 0.0001], ["Ga", 0.498, 0.505, 0.0026], ["Ga", 0.6691, 0.8381, 0.0012], ["Ga", 0.4806, 0.9885, 0.9969], ["Ga", 0.6643, 0.3276, 0.0051], ["Ga", 0.8296, 0.6691, 0.0013], ["Ga", 0.8484, 0.1639, 0.997], ["N", 0.1667, 0.6787, 0.0123], ["N", 0.333, 0.0088, 0.015], ["N", 0.1646, 0.1705, 0.0131], ["N", 0.3301, 0.4998, 0.0147], ["N", 0.5001, 0.837, 0.0135], ["N", 0.5028, 0.3381, 0.0134], ["N", 0.664, 0.6675, 0.0151], ["N", 0.8387, 0.9995, 0.0145], ["N", 0.6662, 0.1589, 0.009], ["N", 0.8315, 0.498, 0.0126], ["N", 0.9927, 0.8244, 0.0157], ["N", 0.0011, 0.3371, 0.013], ["Ga", 0.1686, 0.6717, 0.0547], ["Ga", 0.3324, 0.0003, 0.055], ["Ga", 0.1653, 0.1663, 0.0542], ["Ga", 0.3318, 0.4991, 0.0554], ["Ga", 0.5006, 0.8344, 0.0547], ["Ga", 0.498, 0.3331, 0.0557], ["Ga", 0.6669, 0.6677, 0.0558], ["Ga", 0.8352, 0.9993, 0.0549], ["Ga", 0.6662, 0.1621, 0.0541], ["Ga", 0.8335, 0.5017, 0.0561], ["Ga", 0.0002, 0.8334, 0.0553], ["Ga", 0.0006, 0.3318, 0.0551], ["N", 0.0, 0.5, 0.0687], ["N", 0.1667, 0.8333, 0.0687], ["N", 0.0, 0.0, 0.0687], ["N", 0.1667, 0.3333, 0.0687], ["N", 0.3333, 0.6667, 0.0687], ["N", 0.3333, 0.1667, 0.0687], ["N", 0.5, 0.5, 0.0687], ["N", 0.6667, 0.8333, 0.0687], ["N", 0.5, 0.0, 0.0687], ["N", 0.6667, 0.3333, 0.0687], ["N", 0.8333, 0.6667, 0.0687], ["N", 0.8333, 0.1667, 0.0687], ["Ga", 0.0, 0.5, 0.1102], ["Ga", 0.1667, 0.8333, 0.1102], ["Ga", 0.0, 0.0, 0.1102], ["Ga", 0.1667, 0.3333, 0.1102], ["Ga", 0.3333, 0.6667, 0.1102], ["Ga", 0.3333, 0.1667, 0.1102], ["Ga", 0.5, 0.5, 0.1102], ["Ga", 0.6667, 0.8333, 0.1102], ["Ga", 0.5, 0.0, 0.1102], ["Ga", 0.6667, 0.3333, 0.1102], ["Ga", 0.8333, 0.6667, 0.1102], ["Ga", 0.8333, 0.1667, 0.1102], ["N", 0.1667, 0.6667, 0.1238], ["N", 0.3333, 1.0, 0.1238], ["N", 0.1667, 0.1667, 0.1238], ["N", 0.3333, 0.5, 0.1238], ["N", 0.5, 0.8333, 0.1238], ["N", 0.5, 0.3333, 0.1238], ["N", 0.6667, 0.6667, 0.1238], ["N", 0.8333, 1.0, 0.1238], ["N", 0.6667, 0.1667, 0.1238], ["N", 0.8333, 0.5, 0.1238], ["N", 0.0, 0.8333, 0.1238], ["N", 1.0, 0.3333, 0.1238], ["Ga", 0.1667, 0.6667, 0.1653], ["Ga", 0.3333, 1.0, 0.1653], ["Ga", 0.1667, 0.1667, 0.1653], ["Ga", 0.3333, 0.5, 0.1653], ["Ga", 0.5, 0.8333, 0.1653], ["Ga", 0.5, 0.3333, 0.1653], ["Ga", 0.6667, 0.6667, 0.1653], ["Ga", 0.8333, 1.0, 0.1653], ["Ga", 0.6667, 0.1667, 0.1653], ["Ga", 0.8333, 0.5, 0.1653], ["Ga", 0.0, 0.8333, 0.1653], ["Ga", 1.0, 0.3333, 0.1653], ["N", 0.0, 0.5, 0.1789], ["N", 0.1667, 0.8333, 0.1789], ["N", 0.0, 0.0, 0.1789], ["N", 0.1667, 0.3333, 0.1789], ["N", 0.3333, 0.6667, 0.1789], ["N", 0.3333, 0.1667, 0.1789], ["N", 0.5, 0.5, 0.1789], ["N", 0.6667, 0.8333, 0.1789], ["N", 0.5, 0.0, 0.1789], ["N", 0.6667, 0.3333, 0.1789], ["N", 0.8333, 0.6667, 0.1789], ["N", 0.8333, 0.1667, 0.1789], ["Ga", 0.0, 0.5, 0.2204], ["Ga", 0.1667, 0.8333, 0.2204], ["Ga", 0.0, 0.0, 0.2204], ["Ga", 0.1667, 0.3333, 0.2204], ["Ga", 0.3333, 0.6667, 0.2204], ["Ga", 0.3333, 0.1667, 0.2204], ["Ga", 0.5, 0.5, 0.2204], ["Ga", 0.6667, 0.8333, 0.2204], ["Ga", 0.5, 0.0, 0.2204], ["Ga", 0.6667, 0.3333, 0.2204], ["Ga", 0.8333, 0.6667, 0.2204], ["Ga", 0.8333, 0.1667, 0.2204], ["N", 0.1667, 0.6667, 0.234], ["N", 0.3333, 1.0, 0.234], ["N", 0.1667, 0.1667, 0.234], ["N", 0.3333, 0.5, 0.234], ["N", 0.5, 0.8333, 0.234], ["N", 0.5, 0.3333, 0.234], ["N", 0.6667, 0.6667, 0.234], ["N", 0.8333, 1.0, 0.234], ["N", 0.6667, 0.1667, 0.234], ["N", 0.8333, 0.5, 0.234], ["N", 0.0, 0.8333, 0.234], ["N", 1.0, 0.3333, 0.234], ["H", 0.3333, 1.0, 0.2556], ["H", 0.1667, 0.1667, 0.2556], ["H", 0.3333, 0.5, 0.2556], ["H", 0.5, 0.8333, 0.2556], ["H", 0.6667, 0.6667, 0.2556], ["H", 0.6667, 0.1667, 0.2556], ["H", 0.8333, 0.5, 0.2556], ["H", 0.0, 0.8333, 0.2556], ["H", 1.0, 0.3333, 0.2556], ["O", 0.3323, 0.5068, 0.6851], ["O", 0.8728, 0.5614, 0.7834], ["O", 0.7058, 0.0478, 0.8287], ["Si", 0.9361, 0.7615, 0.7005], ["O", 0.0341, 0.8319, 0.8332], ["Si", 0.0543, 0.2216, 0.9378], ["O", 0.9183, 0.0317, 0.8073], ["O", 0.0583, 0.8894, 0.7745], ["Y", 0.1124, 0.0321, 0.8122], ["O", 0.5175, 0.542, 0.8375], ["Si", 0.1288, 0.8774, 0.7451], ["O", 0.134, 0.7116, 0.9382], ["N", 0.822, 0.2863, 0.804], ["O", 0.2865, 0.9624, 0.8036], ["O", 0.9623, 0.7084, 0.8851], ["O", 0.688, 0.0626, 0.8885], ["O", 0.4871, 0.3868, 0.6876], ["Y", 0.487, 0.2526, 0.871], ["N", 0.5881, 0.2485, 0.7154], ["Si", 0.3347, 0.9798, 0.6495], ["Y", 0.6777, 0.0766, 0.7778], ["Y", 0.1126, 0.7376, 0.7973], ["Si", 0.5635, 0.0271, 0.9111], ["Si", 0.7514, 0.2799, 0.7201], ["O", 0.2775, 0.166, 0.7796], ["O", 0.5157, 0.441, 0.8886], ["N", 0.6279, 0.4763, 0.7471], ["O", 0.1076, 0.1498, 0.7387], ["Si", 0.4105, 0.4443, 0.6674], ["Si", 0.5241, 0.3545, 0.72], ["O", 0.1691, 0.1817, 0.6845], ["Y", 0.7682, 0.9477, 0.673], ["O", 0.0196, 0.695, 0.6832], ["O", 0.2875, 0.1018, 0.6377], ["N", 0.5423, 0.5818, 0.6488], ["Si", 0.5242, 0.5836, 0.8968], ["N", 0.0876, 0.9396, 0.9675], ["O", 0.8337, 0.9884, 0.9138], ["O", 0.0859, 0.3514, 0.7131], ["O", 0.0095, 0.5927, 0.8384], ["O", 0.7889, 0.6469, 0.9619], ["Si", 0.0649, 0.1982, 0.709], ["O", 0.6287, 0.4543, 0.6216], ["O", 0.3297, 0.6446, 0.9638], ["O", 0.5095, 0.135, 0.9068], ["N", 0.4143, 0.8542, 0.912], ["O", 0.5169, 0.8837, 0.7575], ["Si", 0.1885, 0.1666, 0.6514], ["Si", 0.3814, 0.699, 0.8951], ["O", 0.8268, 0.7123, 0.6305], ["O", 0.7238, 0.2985, 0.6414], ["N", 0.913, 0.1301, 0.9616], ["O", 0.3218, 0.6497, 0.7834], ["O", 0.0682, 0.4955, 0.7861], ["Si", 0.376, 0.4112, 0.8235], ["O", 0.0633, 0.8968, 0.7162], ["O", 0.3475, 0.9036, 0.967], ["O", 0.6563, 0.0832, 0.68], ["Si", 0.3609, 0.0703, 0.7776], ["O", 0.7556, 0.5153, 0.6696], ["O", 0.3421, 0.9789, 0.6828], ["Si", 0.2123, 0.4833, 0.7903], ["Si", 0.7618, 0.2185, 0.8364], ["O", 0.4366, 0.4278, 0.7904], ["Si", 0.4195, 0.716, 0.7544], ["N", 0.2338, 0.4371, 0.8232], ["O", 0.2331, 0.9616, 0.9228], ["O", 0.992, 0.2463, 0.9075], ["O", 0.7802, 0.6192, 0.8436], ["Si", 0.5118, 0.7222, 0.6475], ["O", 0.2069, 0.3728, 0.7672], ["N", 0.3187, 0.6775, 0.7258], ["O", 0.6417, 0.2451, 0.8478], ["Si", 0.8371, 0.4314, 0.6611], ["Y", 0.0896, 0.4615, 0.8547], ["Si", 0.9459, 0.6886, 0.8513], ["Si", 0.8578, 0.1145, 0.8878], ["O", 0.8957, 0.0351, 0.8627], ["N", 0.3775, 0.5605, 0.915], ["O", 0.2986, 0.3333, 0.6424], ["O", 0.2393, 0.6337, 0.8777], ["O", 0.6469, 0.0388, 0.9422], ["N", 0.4939, 0.0395, 0.6329], ["Y", 0.4908, 0.0013, 0.7144], ["Si", 0.2096, 0.0638, 0.9451], ["O", 0.8722, 0.6498, 0.7267], ["O", 0.8274, 0.7895, 0.6844], ["O", 0.5018, 0.5426, 0.9626], ["N", 0.8512, 0.4061, 0.7462], ["O", 0.301, 0.9939, 0.7461], ["Y", 0.9815, 0.7668, 0.9267], ["Si", 0.2875, 0.849, 0.9344], ["O", 0.2084, 0.643, 0.6773], ["O", 0.7093, 0.8124, 0.8338], ["O", 0.5213, 0.7122, 0.8788], ["O", 0.7306, 0.1361, 0.734], ["Si", 0.6982, 0.5812, 0.646], ["N", 0.1993, 0.8249, 0.6361], ["Si", 0.5616, 0.5454, 0.7706], ["O", 0.6511, 0.8377, 0.631], ["Si", 0.3565, 0.6627, 0.6925], ["O", 0.3668, 0.6674, 0.6309], ["O", 0.6843, 0.6447, 0.7928], ["O", 0.3747, 0.3135, 0.7344], ["Si", 0.332, 0.5171, 0.9483], ["O", 0.3355, 0.2611, 0.8379], ["O", 0.8842, 0.2568, 0.8615], ["Si", 0.8948, 0.4191, 0.7825], ["Si", 0.2464, 0.2578, 0.7554], ["O", 0.9121, 0.085, 0.7002], ["O", 0.6683, 0.6638, 0.9169], ["O", 0.1302, 0.1318, 0.9279], ["Si", 0.8008, 0.5328, 0.7504], ["O", 0.3473, 0.1798, 0.9616], ["N", 0.5108, 0.7882, 0.6798], ["O", 0.5139, 0.6405, 0.7536], ["O", 0.1207, 0.7271, 0.7499], ["Si", 0.6555, 0.1276, 0.648], ["Si", 0.1107, 0.6807, 0.657], ["Si", 0.6743, 0.6554, 0.827], ["O", 0.8584, 0.3726, 0.6919], ["N", 0.1843, 0.3625, 0.9573], ["Si", 0.8091, 0.9793, 0.8329], ["O", 0.7804, 0.1088, 0.6333], ["Si", 0.7688, 0.9928, 0.944], ["Si", 0.6621, 0.6753, 0.9505], ["N", 0.6967, 0.8349, 0.9617], ["Y", 0.0802, 0.5404, 0.7196], ["O", 0.042, 0.0826, 0.6341], ["O", 0.5253, 0.1425, 0.7774], ["N", 0.9851, 0.5282, 0.6402]]}, "definitions": "The barrier for holes is the channel's valence edge less the insulator's, and that for electrons is the insulator's conduction edge less the channel's. By our own rule, the glass's valence edge passes over one filled level for every 20 anions, which in oxides usually puts it 0.2 to 0.7 eV under the highest, and with nitrogen can put it further. Its conduction edge passes over up to as many empty levels that are spread over fewer than ten atoms.", "run_times": ["r²SCAN and HSE06 on the channel's crystal (4 atoms): 11 s on 16 vCPUs (Intel Xeon).", "melt, quench and vibrations of the glass with PET-MAD, 6 runs (109 atoms): 800 to 2,280 s each on 4 vCPUs (AMD EPYC, Intel Xeon).", "r²SCAN relaxation of the glass in the DFT code, 6 runs (109 atoms): 178 to 402 s each on 16 vCPUs (AMD EPYC).", "levels of the glass in the DFT code, once with HSE06 and twice with dielectric-dependent PBE0, 6 runs (109 atoms): 219 to 388 s each on 16 vCPUs (AMD EPYC, Intel Xeon).", "melt and quench of the insulator on the channel with PET-MAD, 10 runs (299 atoms): 759 to 1,941 s each on 16 vCPUs (AMD EPYC, Intel Xeon).", "r²SCAN relaxation of the stack in the DFT code, 10 runs (389 atoms): 534 to 835 s each on 16 vCPUs (AMD EPYC)."]}